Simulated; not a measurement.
{"material": "amorphous SiO₂/largely crystalline HfO₂ with an oxide layer of 75% Zr and 25% Sr", "family": "dipole layers between amorphous silica and largely crystalline hafnia", "design": {"dopant": "Sr", "codopant": "Zr", "share": 75}, "added_cations_1e14_per_cm2": {"Sr": 1.81, "Zr": 5.44}, "method": "Learned potentials made this structure. NEP89 quenched the two films, and PET-MAD relaxed them, and then, with every mass set to 25 u, melted the middle of the stack at 5000 K, held it at 3200 K for 4.5 ps, cooled it to 1400 K in 9 ps and then to 100 K, and relaxed it. r²SCAN at 500 eV (PAW, Γ point, dipole correction) then relaxed it for up to 12 steps, towards 0.12 eV/Å. Atoms tagged 0 stayed where the potentials put them, and those tagged 2 moved as one body. The undoped stacks' and crystalline oxides' values were calculated beforehand in the DFT code, with the same PAW files. A threshold shift is the vacuum step of a blank, which is the same stack with a layer of HfO₂, less this stack's.", "check_against_measurements": "This method missed its check: for six elements, differences between mean shifts were 0.32 V off, where 0.25 was allowed and predicting no change gives 0.44. That supports a large change's direction, and not its size. The other quantities are unchecked. Measured with Sr alone, in other stacks: the most negative of five caps of unknown dose (Kirsch et al., Applied Physics Letters, 2008), whose shifts were 0.25 to 0.6 V in size (Sivasubramani et al., VLSI Symposium 2007). No measured shift was compared for Zr.", "limits": "There is no silicon channel, gate metal or fixed charge, and the layer was put at the interface by hand. The potentials have no explicit long-range electrostatics. PET-MAD's energies favour large dipoles more than r²SCAN's do, so it probably exaggerates differences between layers. The slab's free faces can set its gap. The melt's height is fixed by an assumed volume for each oxide, which the added thickness mostly repeats.", "note": "This is one small glass. Its step scatters from glass to glass by 0.6 to 1.2 V, depending on the layer, so only the mean of many is a prediction. A state's shares are as the DFT code divides it among the atoms, and another division would give other shares.", "zero_of_the_shifts": "The blank only adds HfO₂ to HfO₂, which should shift nothing, yet its vacuum step lies 0.26 ± 0.05 V from that of the stack with no layer, for an unknown cause. So the zero of these shifts is unsure by about that much, and those from the blank were mostly more negative than the measured ones.", "threshold_shift_of_all_cells_V": {"mean": -0.429, "standard_error": 0.064, "cells": 127, "mean_from_the_stack_with_no_layer": -0.161}, "r2SCAN": {"vacuum_step_hafnia_less_silica_eV": 0.204, "slab_gap_eV": 3.739, "highest_filled_state_shares": {"O": 0.96, "Si": 0.0, "Hf": 0.04, "Zr": 0.0, "Sr": 0.0}, "lowest_empty_state_shares": {"O": 0.37, "Si": 0.01, "Hf": 0.14, "Zr": 0.47, "Sr": 0.01}, "threshold_shift_V": -1.6, "largest_force_left_eV_per_angstrom": 0.079, "dopants": {"Sr": {"effective_coordination_number": 7.42, "oxygen_bond_angstrom": 2.631, "share_of_its_oxygens_on_Si": 0.53, "share_of_its_oxygens_on_Hf": 0.4}, "Zr": {"effective_coordination_number": 5.52, "oxygen_bond_angstrom": 2.093, "share_of_its_oxygens_on_Si": 0.37, "share_of_its_oxygens_on_Hf": 0.59}}, "Si_O_Si_bridges": 42, "oxygens_on_one_Si": 12, "O_O_bonds": 0}, "structure_from_the_learned_potentials": {"cell_angstrom": [10.5, 10.5, 29.0], "elements": "O O Si O Si O O O O O Si Si O O O O O O O Si O O Si O O O O O Si O O O O Si O Si O Si O O Si O O O Si O O O Si O Si Si Si Si Si O O O O O O O O O Si Si Si Si O Si O Si O O O Hf O O O O O O O Hf Hf O O O O O Hf Hf O O O O O O Hf Hf O O Hf O Hf O O Hf Hf O Hf Hf O O Hf O Hf O O Hf O O O O O O Hf O Hf O O Hf O O O Hf O Hf Hf O O Hf Hf O O O O Zr O O O O O O Sr Zr Zr O Zr O Sr Zr O Zr O O", "tags": "1110110010000111110001001100101010111010100110110100000000110000011111112122121211122221112122111121111112211221122212222121222211221112112221121111111111111111111111", "positions_angstrom": [[2.312, 3.683, 12.037], [0.858, 5.825, 12.017], [2.351, 0.529, 9.416], [2.556, 7.418, 8.674], [2.629, 3.31, 10.499], [8.277, 0.307, 13.455], [2.048, 0.667, 7.847], [3.734, 3.728, 5.914], [1.482, 9.672, 9.816], [0.396, 8.59, 7.63], [4.088, 7.032, 8.324], [5.14, 9.681, 6.795], [4.251, 5.845, 7.237], [4.175, 2.925, 10.316], [7.192, 8.417, 13.094], [7.556, 4.105, 12.401], [0.288, 7.373, 9.996], [1.124, 4.346, 14.271], [7.866, 5.01, 7.525], [4.957, 4.532, 6.598], [5.914, 10.472, 7.997], [8.206, 0.007, 9.312], [1.022, 4.642, 8.488], [4.654, 8.32, 7.534], [6.322, 1.46, 10.425], [6.407, 8.754, 10.104], [7.579, 8.41, 7.826], [7.849, 2.363, 8.264], [0.659, 2.841, 14.618], [9.134, 9.117, 5.753], [4.432, 1.313, 12.376], [1.551, 3.405, 7.576], [7.174, 4.338, 9.869], [1.189, 8.236, 8.978], [7.601, 9.962, 18.197], [10.374, 5.98, 10.729], [4.81, 8.178, 12.123], [7.139, 3.821, 8.344], [2.437, 7.431, 15.834], [9.204, 5.132, 5.382], [1.872, 4.955, 12.951], [6.347, 9.361, 5.72], [3.873, 10.435, 6.122], [2.312, 4.593, 9.541], [5.61, 8.449, 13.526], [7.524, 7.031, 5.639], [10.371, 4.748, 9.628], [1.769, 1.875, 10.198], [2.306, 0.413, 6.264], [3.881, 0.378, 9.911], [7.704, 5.474, 5.976], [7.001, 9.549, 8.82], [0.225, 5.644, 5.77], [2.143, 3.384, 6.034], [7.676, 8.526, 6.2], [5.615, 3.677, 7.815], [6.231, 4.824, 5.57], [2.024, 1.841, 5.53], [4.748, 6.778, 9.741], [8.806, 1.904, 10.967], [0.423, 7.21, 5.314], [0.58, 5.734, 7.363], [1.295, 9.807, 5.598], [1.266, 4.502, 5.205], [0.193, 8.676, 6.038], [5.628, 7.547, 10.862], [7.499, 5.168, 11.223], [7.826, 1.537, 9.746], [8.864, 6.046, 11.196], [8.396, 9.216, 13.871], [7.918, 9.066, 15.431], [4.752, 1.477, 10.815], [9.188, 6.904, 21.96], [3.924, 0.542, 20.1], [7.438, 9.656, 23.734], [5.691, 8.367, 23.354], [2.921, 4.815, 17.24], [2.192, 4.384, 21.771], [7.434, 7.281, 18.265], [3.942, 1.974, 23.793], [2.594, 1.753, 17.605], [2.029, 9.812, 18.315], [8.808, 2.416, 19.552], [9.194, 3.125, 23.359], [0.44, 0.54, 22.26], [5.696, 4.375, 21.774], [0.444, 1.974, 23.787], [5.904, 4.42, 18.195], [5.263, 9.512, 17.182], [7.221, 0.731, 20.212], [9.189, 8.368, 23.353], [9.11, 6.545, 19.354], [3.935, 9.658, 23.728], [7.439, 7.216, 23.781], [3.534, 3.305, 19.362], [4.884, 6.852, 17.214], [3.979, 5.765, 20.119], [5.627, 1.686, 18.286], [7.44, 5.784, 22.254], [5.711, 10.162, 19.223], [7.412, 5.728, 20.153], [10.13, 0.981, 17.875], [5.653, 6.436, 19.219], [0.623, 0.387, 20.192], [1.376, 8.656, 19.823], [3.937, 7.218, 23.78], [3.94, 4.413, 23.726], [2.318, 1.704, 19.596], [1.183, 0.679, 16.588], [0.436, 9.659, 23.725], [3.938, 5.787, 22.254], [6.964, 4.323, 16.13], [7.467, 2.893, 14.798], [7.444, 1.972, 23.795], [3.941, 0.54, 22.266], [0.442, 4.414, 23.722], [2.292, 5.096, 19.239], [5.694, 9.626, 21.776], [2.191, 6.906, 21.956], [5.694, 3.122, 23.361], [2.193, 1.654, 21.972], [4.959, 8.316, 19.414], [5.69, 6.9, 21.964], [9.94, 8.546, 19.308], [2.188, 9.63, 21.77], [9.192, 4.379, 21.771], [2.193, 3.126, 23.356], [5.693, 1.651, 21.979], [6.726, 7.848, 16.504], [7.815, 2.969, 17.408], [9.191, 1.654, 21.975], [7.442, 0.537, 22.267], [5.017, 4.317, 15.696], [7.49, 6.137, 15.805], [2.076, 9.928, 13.257], [2.189, 8.37, 23.35], [1.008, 3.386, 19.208], [6.88, 2.88, 19.254], [0.439, 5.789, 22.249], [7.445, 4.412, 23.729], [9.184, 9.629, 21.774], [9.081, 0.12, 19.374], [9.867, 3.179, 18.043], [0.44, 7.218, 23.776], [9.482, 5.151, 18.052], [0.541, 6.136, 20.103], [6.412, 6.307, 11.499], [8.209, 2.345, 13.029], [4.506, 1.767, 15.654], [0.159, 9.713, 15.764], [5.247, 9.878, 14.184], [3.063, 5.808, 13.598], [2.351, 7.311, 18.701], [1.829, 1.721, 14.761], [6.827, 0.768, 16.083], [3.43, 8.57, 17.334], [4.161, 3.073, 17.307], [9.899, 8.723, 13.448], [3.822, 5.954, 15.502], [2.757, 9.941, 15.793], [0.102, 0.209, 11.901], [3.693, 0.67, 14.2], [10.163, 2.378, 13.422], [1.286, 8.734, 14.572], [0.071, 2.715, 16.12], [5.278, 7.388, 14.74]]}, "structure_after_r2SCAN": {"cell_angstrom": [10.5, 10.5, 29.0], "elements": "O O Si O Si O O O O O Si Si O O O O O O O Si O O Si O O O O O Si O O O O Si O Si O Si O O Si O O O Si O O O Si O Si Si Si Si Si O O O O O O O O O Si Si Si Si O Si O Si O O O Hf O O O O O O O Hf Hf O O O O O Hf Hf O O O O O O Hf Hf O O Hf O Hf O O Hf Hf O Hf Hf O O Hf O Hf O O Hf O O O O O O Hf O Hf O O Hf O O O Hf O Hf Hf O O Hf Hf O O O O Zr O O O O O O Sr Zr Zr O Zr O Sr Zr O Zr O O", "tags": "1110110010000111110001001100101010111010100110110100000000110000011111112122121211122221112122111121111112211221122212222121222211221112112221121111111111111111111111", "positions_angstrom": [[2.325, 3.684, 11.992], [0.814, 5.802, 11.981], [2.353, 0.521, 9.412], [2.556, 7.418, 8.674], [2.646, 3.311, 10.462], [8.303, 0.308, 13.348], [2.048, 0.667, 7.847], [3.734, 3.728, 5.914], [1.485, 9.668, 9.806], [0.396, 8.59, 7.63], [4.088, 7.032, 8.324], [5.14, 9.681, 6.795], [4.251, 5.845, 7.237], [4.187, 2.931, 10.243], [7.164, 8.448, 12.964], [7.554, 4.126, 12.368], [0.278, 7.364, 9.968], [1.168, 4.365, 14.224], [7.866, 5.01, 7.525], [4.957, 4.532, 6.598], [5.914, 10.472, 7.997], [8.214, 0.001, 9.295], [1.022, 4.642, 8.488], [4.654, 8.32, 7.534], [6.332, 1.453, 10.395], [6.409, 8.751, 10.091], [7.579, 8.41, 7.826], [7.849, 2.363, 8.264], [0.653, 2.86, 14.503], [9.134, 9.117, 5.753], [4.411, 1.333, 12.302], [1.551, 3.405, 7.576], [7.144, 4.358, 9.854], [1.189, 8.236, 8.978], [7.542, 9.923, 17.995], [10.342, 5.979, 10.697], [4.764, 8.21, 12.061], [7.139, 3.821, 8.344], [2.418, 7.41, 15.702], [9.204, 5.132, 5.382], [1.881, 4.969, 12.883], [6.347, 9.361, 5.72], [3.873, 10.435, 6.122], [2.316, 4.61, 9.523], [5.594, 8.484, 13.447], [7.524, 7.031, 5.639], [10.359, 4.73, 9.611], [1.783, 1.879, 10.172], [2.306, 0.413, 6.264], [3.893, 0.375, 9.86], [7.704, 5.474, 5.976], [7.001, 9.549, 8.82], [0.225, 5.644, 5.77], [2.143, 3.384, 6.034], [7.676, 8.526, 6.2], [5.615, 3.677, 7.815], [6.231, 4.824, 5.57], [2.024, 1.841, 5.53], [4.768, 6.767, 9.719], [8.826, 1.93, 10.909], [0.423, 7.21, 5.314], [0.58, 5.734, 7.363], [1.295, 9.807, 5.598], [1.266, 4.502, 5.205], [0.193, 8.676, 6.038], [5.616, 7.552, 10.85], [7.472, 5.191, 11.204], [7.837, 1.53, 9.724], [8.824, 6.08, 11.125], [8.388, 9.207, 13.749], [7.893, 9.052, 15.298], [4.755, 1.483, 10.756], [9.122, 6.844, 21.77], [3.855, 0.494, 19.91], [7.372, 9.597, 23.544], [5.625, 8.308, 23.164], [2.89, 4.803, 17.076], [2.127, 4.324, 21.581], [7.374, 7.282, 18.175], [3.876, 1.914, 23.603], [2.546, 1.73, 17.435], [1.959, 9.794, 18.134], [8.751, 2.375, 19.408], [9.128, 3.065, 23.168], [0.374, 0.48, 22.07], [5.63, 4.316, 21.584], [0.378, 1.914, 23.597], [5.856, 4.395, 18.049], [5.198, 9.512, 17.027], [7.164, 0.674, 20.028], [9.123, 8.309, 23.163], [9.046, 6.491, 19.192], [3.87, 9.598, 23.538], [7.374, 7.156, 23.591], [3.47, 3.271, 19.204], [4.85, 6.834, 17.083], [3.912, 5.729, 19.934], [5.556, 1.667, 18.149], [7.374, 5.725, 22.064], [5.631, 10.147, 19.056], [7.355, 5.644, 19.976], [10.062, 0.95, 17.698], [5.591, 6.409, 19.081], [0.556, 0.335, 20.002], [1.304, 8.655, 19.649], [3.871, 7.158, 23.59], [3.874, 4.353, 23.536], [2.257, 1.679, 19.424], [1.126, 0.655, 16.434], [0.37, 9.599, 23.535], [3.872, 5.727, 22.064], [6.933, 4.342, 16.044], [7.44, 2.885, 14.711], [7.378, 1.912, 23.605], [3.875, 0.48, 22.076], [0.376, 4.355, 23.532], [2.224, 5.068, 19.069], [5.628, 9.567, 21.586], [2.125, 6.846, 21.766], [5.628, 3.062, 23.171], [2.127, 1.594, 21.782], [4.855, 8.298, 19.223], [5.624, 6.84, 21.774], [9.879, 8.498, 19.126], [2.122, 9.57, 21.58], [9.126, 4.319, 21.581], [2.127, 3.066, 23.166], [5.627, 1.591, 21.789], [6.7, 7.873, 16.412], [7.752, 2.924, 17.275], [9.125, 1.595, 21.784], [7.376, 0.477, 22.077], [5.012, 4.31, 15.556], [7.442, 6.157, 15.71], [2.057, 9.9, 13.112], [2.123, 8.31, 23.16], [0.951, 3.351, 19.018], [6.834, 2.845, 19.117], [0.373, 5.729, 22.059], [7.379, 4.353, 23.539], [9.118, 9.57, 21.584], [9.017, 0.064, 19.184], [9.798, 3.137, 17.897], [0.375, 7.159, 23.586], [9.366, 5.105, 17.86], [0.465, 6.043, 19.916], [6.374, 6.308, 11.505], [8.187, 2.357, 12.972], [4.465, 1.768, 15.526], [0.124, 9.708, 15.573], [5.259, 9.924, 14.087], [3.077, 5.847, 13.464], [2.276, 7.297, 18.552], [1.79, 1.708, 14.599], [6.787, 0.759, 15.95], [3.386, 8.543, 17.211], [4.117, 3.052, 17.169], [9.876, 8.696, 13.301], [3.814, 5.941, 15.39], [2.713, 9.917, 15.637], [0.081, 0.24, 11.864], [3.653, 0.661, 14.104], [10.15, 2.461, 13.295], [1.281, 8.697, 14.425], [0.034, 2.702, 15.982], [5.262, 7.418, 14.641]]}, "run_times": ["melt and quench of 2 cells with the learned potential PET-MAD, 64 runs (166 atoms): 2,000 to 5,212 s each on 4 vCPUs (AMD EPYC, Intel Xeon).", "r²SCAN relaxation, 128 runs (166 atoms): 101 to 847 s each on 16 vCPUs (AMD EPYC, Intel Xeon).", "HSE06 single point, 4 runs (166 atoms): 490 to 643 s each on 16 vCPUs (AMD EPYC)."]}